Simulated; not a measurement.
{"step": "SiH2I2* → SiHI2* + H*", "covered_by": "F*, 8 in the cell, or 5.1 a nm²", "face": "PtSi(011)", "about": "Part of a network of reactions for the thermal atomic layer deposition of PtSi on itself. The slab was cut from the crystal at rev-vdW-DF2's lattice (a = 5.657, b = 3.626, c = 5.967 Å), and is 8.2 Å thick, with its lowest 50% of atoms held and Si outermost. In rev-vdW-DF2 it had the lowest surface energy of 37 endings of 9 low-index faces that aren't polar, each in its smallest cell, at chemical potentials midway between those of the film's equilibria with its two neighbouring solids. In rev-vdW-DF2's tests of this slab with Cl, CO and an adatom, a finer k-mesh than the energies' moved an energy of adsorption by up to 0.02 eV (1.4%), and more held layers by 0.11 eV (9.7%), where the percentages are of those energies' mean size.", "method": "Plane-wave PAW DFT in our DFT code. rev-vdW-DF2 made the structures and vibrations, from starts that learned potentials proposed, and r²SCAN+rVV10, optB88-vdW and RPBE are single points on those structures. optB88-vdW is close kin to rev-vdW-DF2, so their agreement shows little. RPBE has no dispersion, so it binds large fragments too weakly, to the slab and to each other. A star marks what is adsorbed. Energies are electronic, with no zero-point energy unless they say so. PET-MAD ran with D3 dispersion. The slab is Pt48Si48, with its lowest 48 atoms held, in a cell of 1.58 nm² by 25 Å, with a dipole correction. Its k-mesh is 2×2 shifted for structures and 2×2 shifted for energies, which are extrapolated from a Gaussian smearing of 0.2 eV. Each energy had a search for lower electronic states. rev-vdW-DF2's also tested for a magnet, and the other methods have spin only where it found one. In a bond or a structure the slab's atoms are marked (s) and the layer's (l), and z is from the slab's highest atom under the layer alone. Atoms count as bonded within 1.22 times the sum of their covalent radii plus 0.1 Å, and hollows of different stacking aren't told apart. Wavenumbers are with the slab held still, so by the reduced mass the stretch of a bond to one of its atoms is too low, by up to about half where that atom is much the lighter. The layer is held still too, so the stretch of a heavy atom's bond to one of its light atoms can be several times too low. The layer's copies are spectators, and whatever the equation names is added to them. Every structure has that same count, which stay whole on the slab but are arranged anew, and its energy is taken against the layer alone, as its own search arranged it, which needn't be the lowest way. What is added can squeeze the spectators into the rest of a small cell, which can cost more than on a wide face at this coverage. Only a metal atom that is added, bare or in a complex, may bond to spectators, and not if one of its ligands is their like. Any other bond to one counts as another species, and so as another step. Whether such a layer would form, or last at a process's temperature, isn't tested here. Each reactant and product is at its lowest found, in a cell of its own with the whole layer. But SiH2I2* was sought by landing the free molecule, so a lower form may lie behind a barrier. A path may pass through such a form, and the values still count from the given one.", "the_layer_alone_in_rev-vdW-DF2": {"copies_by_their_bonds": {"F to 1 Si": 8}}, "search": "The learned potential PET-MAD began 18 scans and 40 guesses with the bonds half made, tried tops in 112 further arrangements of the spectators, and refined the lowest. DFT tried 2 of its lowest paths, and a lower one may exist. Moves between sites, of the spectators too, are taken to be faster than the step.", "known_errors": ["Against 15 barriers of small molecules on Ru, Rh, Ir and NiAl, derived from measurements (three are those of functionals that match molecular beams, one of them RPBE), the mean absolute error was 0.41 eV (46% of the mean size) in rev-vdW-DF2, 0.50 (55%) in r²SCAN+rVV10, 0.35 (39%) in optB88-vdW and 0.16 (18%) in RPBE. On average rev-vdW-DF2 put the 7 from the gas 0.56 eV (77%) too low, the 5 splittings on the surface 0.29 eV (31%) too low and the 3 recombinations 0.28 eV (22%) too high. In rev-vdW-DF2, 29 differences between them of over 0.2 eV (0.87 on average) were 58% off, and 86% had the right sign. So rev-vdW-DF2 missed our pass mark (0.2 eV and 25%, with differences under 50% off and 85% right in sign). RPBE met it. Trends between faces are barely tested. No measured case had a halogen, a precursor or a large ligand, or was on Mo or a silicide.", "That check is of clean faces. Among spectators only two values were checked, water's binding among O on Ru and CO's barrier to burning among O on Rh (with 0.44 of a layer, against the measured 0.5), and the mean absolute error was 0.18 eV (20% of the mean size) in rev-vdW-DF2, 0.33 (37%) in r²SCAN+rVV10, 0.18 (21%) in optB88-vdW and 0.27 (30%) in RPBE. These are too few for a pass.", "A lower arrangement may exist. A fragment that is no step's reactant has seldom had such a start.", "Of 161 random states and tops on covered faces, a search twice as long from another seed found one lower by over 0.1 eV for 29 (18%), by 1.12 eV at most, and only a higher one for 25. It found one for 1 of the 2 that had none.", "In 14 random cases with no spin in the narrower cells, VASP's r²SCAN+rVV10 gave the saddles' heights over their two ends within 0.008 eV of this program's on average (1.0% of their mean size), and 0.04 eV at worst."], "outcome": "The top is a saddle that was converged on DFT's forces, with a negative curvature along its mode. DFT relaxations from its two sides gave the structures before and after it. Those could stop at 0.05 eV/Å, so either may be a shelf and no true minimum.", "top_above_the_reactants_eV": {"covered": {"rev-vdW-DF2": 0.45, "r²SCAN+rVV10": 0.44, "optB88-vdW": 0.54, "RPBE": 0.84, "range": "0.40 eV, 70% of their mean size (0.10 eV without RPBE)"}, "clean": {"rev-vdW-DF2": 0.34, "r²SCAN+rVV10": 0.34, "optB88-vdW": 0.46, "RPBE": 0.47}}, "top_above_the_free_molecule_eV": {"covered": {"rev-vdW-DF2": 0.01, "r²SCAN+rVV10": -0.09, "optB88-vdW": -0.05, "RPBE": 1.27, "range": "1.36 eV, 383% of their mean size (0.10 eV without RPBE)", "signs": "differ, but only by RPBE's"}, "clean": {"rev-vdW-DF2": -0.24, "r²SCAN+rVV10": -0.3, "optB88-vdW": -0.21, "RPBE": 0.76}}, "top_above_the_products_eV": {"covered": {"rev-vdW-DF2": 0.51, "r²SCAN+rVV10": 0.57, "optB88-vdW": 0.5, "RPBE": 0.25, "range": "0.32 eV, 70% of their mean size (0.07 eV without RPBE)"}, "clean": {"rev-vdW-DF2": 1.71, "r²SCAN+rVV10": 1.97, "optB88-vdW": 1.78, "RPBE": 1.98}}, "reaction_energy_eV": {"covered": {"rev-vdW-DF2": -0.06, "r²SCAN+rVV10": -0.13, "optB88-vdW": 0.04, "RPBE": 0.59, "range": "0.72 eV, 351% of their mean size (0.17 eV without RPBE)", "signs": "differ"}, "clean": {"rev-vdW-DF2": -1.37, "r²SCAN+rVV10": -1.63, "optB88-vdW": -1.33, "RPBE": -1.51}}, "rise_of_the_top_from_the_clean_face_eV": {"rev-vdW-DF2": 0.25, "r²SCAN+rVV10": 0.21, "optB88-vdW": 0.16, "RPBE": 0.51, "range": "0.35 eV, 124% of their mean size (0.09 eV without RPBE)", "signs": "agree"}, "rates": {"about": "By transition-state theory, at kT/h over the highest in free energy of the top and the two sides, with no tunnelling, diffusion or count of equivalent paths. Where two fragments meet, a constant is per site, and is to be multiplied by both coverages. The adsorbate's atoms vibrate harmonically on a rigid slab, with imaginary modes and those under 50 cm⁻¹ raised to that, which understates the entropy of what is loosely bound. They leave out the layer's own vibrations and the entropy of its arrangements.", "°C": [200, 300, 400], "forward": {"rev-vdW-DF2_zero_point_change_to_the_top_eV": -0.06, "rev-vdW-DF2_prefactor_over_the_top_at_300_°C_per_s": "1.7e+12", "log10_rate_constant_per_s": {"rev-vdW-DF2": [8.0, 8.8, 9.3], "r²SCAN+rVV10": [8.1, 8.8, 9.4], "optB88-vdW": [7.1, 8.0, 8.7], "RPBE": [3.9, 5.4, 6.4], "range": [4.2, 3.4, 3.0], "range_without_RPBE": [1.0, 0.8, 0.7]}}, "backward": {"rev-vdW-DF2_zero_point_change_to_the_top_eV": -0.04, "rev-vdW-DF2_prefactor_over_the_top_at_300_°C_per_s": "5.3e+12", "log10_rate_constant_per_s": {"rev-vdW-DF2": [7.6, 8.5, 9.2], "r²SCAN+rVV10": [7.0, 8.0, 8.8], "optB88-vdW": [7.8, 8.7, 9.3], "RPBE": [10.5, 10.9, 11.2], "range": [3.5, 2.9, 2.4], "range_without_RPBE": [0.8, 0.7, 0.5]}}, "from_the_gas": {"about": "Of an ideal gas that is trapped at every collision, and then either leaves or takes this step, on 15 sites a nm². It assumes a free way to where the path begins, which may be a ready hole in the layer, so the real chance may be orders of magnitude lower.", "collisions_per_site_and_s_at_10_Pa": [4800.0, 4400.0, 4000.0], "log10_chance_per_collision_if_the_way_in_is_free": {"rev-vdW-DF2": [-4.9, -4.8, -4.6], "r²SCAN+rVV10": [-3.9, -3.9, -3.9], "optB88-vdW": [-4.3, -4.3, -4.2], "RPBE": [-18.4, -15.9, -14.1], "range": [14.5, 12.0, 10.2], "range_without_RPBE": [1.0, 0.9, 0.7]}}}, "in_rev-vdW-DF2": {"apart": {"SiH2I2*": "no bond to the slab", "H*": "H to 1 Pt", "SiHI2*": "Si to 1 Pt"}, "along_the_path": {"before": {"eV_against_the_top_on_the_structures_mesh": -0.5, "parting_Si2–H3_Å": 1.54, "bonded": "no bond to the slab"}, "top": {"eV_against_the_top_on_the_structures_mesh": 0.0, "parting_Si2–H3_Å": 1.85, "bonded": "Si to 1 Pt; H to 1 Pt"}, "after": {"eV_against_the_top_on_the_structures_mesh": -0.13, "parting_Si2–H3_Å": 2.4, "bonded": "Si to 1 Pt; H to 2 Pt"}}, "at_the_top": {"bonds_to_the_slab_Å": {"Si2–Pt(s)": [2.64], "H3–Pt(s)": [1.67]}, "own_bonds_Å": {"I1–Si2": 2.44, "Si2–H3": 1.85, "Si2–H4": 1.48, "Si2–I5": 2.46}, "bader_charge_e": 0.33, "bader_charges_e": {"I1": -0.4, "Si2": 1.87, "H3": -0.16, "H4": -0.57, "I5": -0.41}, "work_function_eV": {"the_layer_alone": 6.17, "with_it": 5.77}, "wavenumbers_cm-1": "167i 28 40 43 60 72 137 247 384 410 487 717 735 1690 2205", "to_the_nearest_spectators_Å": ["Si2–F(l) 3.02", "Si2–F(l) 3.16", "I1–F(l) 3.30"], "structure_Å": "I1 0.00 0.00 2.86; Si2 1.65 1.67 2.18; H3 1.00 2.38 0.59; H4 2.96 1.24 2.71; I5 1.15 3.87 3.13; Pt(s) 2.10 1.64 -0.42; F(l) 4.26 3.12 1.70; F(l) 3.24 -0.99 1.53; F(l) -1.87 2.38 1.55"}}, "notes": ["SiH2I2* is bound differently on the clean face (I to 1 Si), so the two faces' values are of unlike states.", "The two faces' tops are bound in unlike ways, so their difference includes a change of path.", "In RPBE the reactant lies above the free molecule at this structure, so barriers and rates from that state mean little there."], "doubts": ["The barrier to getting through the layer from the gas has no estimate here, and may be what limits this step.", "Some of these results are doubtful; see the notes after them."], "notes_on_the_results": {"doubts": ["On PET-MAD 6 of 56 starts of SiH2I2* broke up, so it may split where it reaches the slab, as most of those starts put it in a ready hole in the layer. Its state is only the lowest that stayed whole."]}, "run_times": ["a search for a fragment's layers with the learned potential PET-MAD (120 atoms): 4,439 s on 16 vCPUs (AMD EPYC).", "anneals by molecular dynamics, and relaxations with a learned potential, and not DFT (104 atoms): 102 s on one shared H100.", "relaxations with a learned potential, and not DFT (104 atoms): 1 s on one shared H100.", "rev-vdW-DF2 relaxation of a slab in our DFT code, 3 runs (104 atoms): 104 to 360 s each on 16 vCPUs (AMD EPYC, Intel Xeon).", "rev-vdW-DF2 single point on a slab in our DFT code, with a search for lower electronic states, 3 runs (104 to 109 atoms): 52 to 512 s each on 16 vCPUs (AMD EPYC, Intel Xeon).", "a search for a fragment's poses with the learned potential PET-MAD (101 atoms): 768 s on 16 vCPUs (AMD EPYC).", "a search for a step's saddles with the learned potential PET-MAD, 2 runs (101 to 109 atoms): 1,772 to 1,812 s each on 16 vCPUs (AMD EPYC, Intel Xeon).", "a search for a fragment's poses among spectators with the learned potential PET-MAD (109 atoms): 380 s on 16 vCPUs (Intel Xeon).", "rev-vdW-DF2 search for a saddle and its ends in our DFT code, with the learned potential PET-MAD choosing the steps (109 atoms): 2,397 s on 16 vCPUs (Intel Xeon).", "r²SCAN+rVV10 single point on a slab in our DFT code, with a search for lower electronic states, 2 runs (104 to 109 atoms): 228 to 301 s each on 16 vCPUs (AMD EPYC, Intel Xeon).", "optB88-vdW single point on a slab in our DFT code, with a search for lower electronic states, 2 runs (104 to 109 atoms): 65 to 128 s each on 16 vCPUs (AMD EPYC, Intel Xeon).", "RPBE single point on a slab in our DFT code, with a search for lower electronic states, 2 runs (104 to 109 atoms): 36 to 108 s each on 16 vCPUs (AMD EPYC, Intel Xeon).", "rev-vdW-DF2 force constants of an adsorbate by finite differences in our DFT code (109 atoms): 2,109 s on 16 vCPUs (Intel Xeon)."]}